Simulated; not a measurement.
{"formula": "CaBiF6", "space_group": "R-3", "property": "band gap and magnetic moments under pressure", "method": {"name": "r²SCAN, from cells of slightly less and more volume with the shape and atoms relaxed, at 0 K", "program": "dft", "known_error": "In our tests of r²SCAN on nine mostly stiff crystals without moments, the gap's dE/d ln V was on average 1.0 eV from the measured one and its dE/dP 7 meV per GPa, though a soft crystal's error per GPa can be many times that, and those tests say nothing of a magnet's slopes."}, "notes": ["The slopes leave out spin–orbit coupling, which can change them.", "The remaining notes are on the crystal's structure and ground state.", "r²SCAN can choose the wrong magnetic order, or give one to a crystal that really has none."], "caution": "Some of these results are doubtful; see the notes after them.", "values": {"gap_slope_with_pressure_meV_per_GPa": 106, "gap_slope_with_log_volume_eV": -0.27, "least_direct_gap_slope_with_log_volume_eV": 0.0, "log_moment_slope_with_log_volume": -0.01, "hydrostatic_bulk_modulus_GPa": 2.5}, "structure": {"cell": {"a": 5.602, "c": 15.62}, "sites": [["Ca", "3a", 0, 0, 0], ["Bi", "3b", 0, 0, 0.5], ["F", "18f", 0.0092, 0.3774, 0.247]], "relaxed_in": "r²SCAN", "starting_structure": "a calculated one from the Materials Project"}, "ground_state": {"method": "r²SCAN", "program": "dft", "energy_above_hull_meV_per_atom": 91, "band_gap_eV": 0.3, "band_gap_with_spin_orbit_eV": 0.31, "magnetic_order": "ferromagnetic", "kind_of_order_is_decided_in_this_method": false}, "notes_on_the_results": {"notes": ["With 1% less and more volume (steps of 0.01 in ln V), and the shape and atoms relaxed, in the same magnetic order, the pressure changes by +0.03 and −0.02 GPa, which is a bulk modulus of 2.5 GPa. Each 1% of volume changes a by 0.66% and c by −0.32%.", "The r²SCAN gap changes by +1 meV when squeezed and by −4 meV when stretched, so dE/d ln V is −0.27 eV and dE/dP is 105.9 meV per GPa. The two sides differ, so that slope is rough.", "The least direct gap changes by −1 meV when squeezed and by −1 meV when stretched, so its dE/d ln V is 0.00 eV and its dE/dP is −0.4 meV per GPa. The two sides differ, so that slope is rough.", "The integral of the spin density's size, which is 0.14 μB per atom, changes by +0.01% when squeezed and by −0.01% when stretched, so d ln m/d ln V is −0.01. The net moment doesn't change.", "Its elastic constants give a hydrostatic bulk modulus of 2.2 GPa instead, so the modulus and any slopes are rough.", "A slope of under 1 eV in the volume is within the method's error, so even its sign is unsure.", "The remaining notes are on the crystal's structure and ground state.", "The magnetic order is undecided, since a rougher run with opposed spins, which are slight within the atomic spheres, ended near or below parallel spins and wasn't followed up.", "In r²SCAN, a gap as narrow as this crystal's is often half the real one, or less.", "By the formula's charges, its Bi has a partly filled s shell, so in the real crystal those ions may split into two valences, and have no moments. In our tests the lowest forms of BaBiO₃, SrBiO₃ and BiO₂ had two Bi sites and no moments."]}, "run_times": {"this_property": ["r²SCAN relaxation in a fixed cell, 7 runs (8 atoms, 320 k-points, spin-polarised): from 5 s to 20 s (both of those: 1 step) on 16 vCPUs, summing to 72 s.", "r²SCAN single point with band energies, 3 runs (8 atoms, 320 k-points, spin-polarised): from 6 s to 14 s (both of those: bands at 45 k-points) on 16 vCPUs, summing to 31 s.", "Together these used 27 vCPU-minutes."]}}